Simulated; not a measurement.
{"formula": "Y2Ni3RuP4", "space_group": "P-4m2", "property": "magnetic ground state among collinear orders", "method": {"name": "r²SCAN", "program": "dft", "known_error": "On metals of V to Ni other than oxides and halides in our tests, it told rightly whether a magnet has a net moment or is an antiferromagnet in 82 of 96, made strong magnets' net moments 14% too large on average, and gave moments to 13 of 22 that have no magnetic order. Its competing phases and elements may have used any of our builds. Put on one zero, their energies agreed within 0.13 meV per atom in nine of ten, but about one magnetic run in fifty ended in another state."}, "notes": ["The moments are spins alone, and a site's is that within a sphere whose radius is about 0.4 of its atom's shortest bond.", "A label such as Ni1 counts that element's sites, in the structure's order.", "The polarisation is averaged over about 0.1 eV.", "Moments that are too large can reverse the polarisation's sign, as they do in iron.", "In our tests r²SCAN made most magnetic metals' net moments too large, a few by over half. A weak moment can be several times too large, and even a large one may not be real."], "caution": "Some of these results are doubtful; see the notes after them.", "values": {"magnetic_order": "ferromagnetic", "kind_of_order_is_decided_in_this_method": false, "net_moment_μB_per_formula_unit": 0.52, "magnetisation_T": 0.042, "site_moments_μB": {"Ni1": 0.33, "Ru": 0.24}, "spin_polarisation_at_fermi_level_percent": 30, "list_of_orders": [{"order": "spins opposed in none of the Ni1–Ni1 pairs at 3.98 Å and all at 9.19 Å", "energy_meV_per_magnetic_atom": -0.2}, {"order": "parallel spins", "energy_meV_per_magnetic_atom": 0}, {"order": "spins opposed in all of the Ni1–Ni1 pairs at 3.98 Å and all at 9.19 Å (no moment on Ru)", "energy_meV_per_magnetic_atom": 1.3}, {"order": "spins opposed in all of the Ni1–Ni1 pairs at 3.98 Å and none at 9.19 Å (no moment on Ru)", "energy_meV_per_magnetic_atom": 2.0}]}, "structure": {"cell": {"a": 3.971, "c": 9.217}, "sites": [["Y", "2g", 0, 0.5, 0.2603], ["Ni", "1a", 0, 0, 0], ["Ni", "2g", 0, 0.5, 0.6154], ["Ru", "1b", 0.5, 0.5, 0], ["P", "1c", 0.5, 0.5, 0.5], ["P", "1d", 0, 0, 0.5], ["P", "2g", 0, 0.5, 0.8613]], "relaxed_in": "r²SCAN", "starting_structure": "a calculated one from the Alexandria database"}, "ground_state": {"method": "r²SCAN", "program": "dft", "energy_above_hull_meV_per_atom": 64}, "notes_on_the_results": {"notes": ["By their coarse meshes of k-points, the list's energies can be several meV off.", "The magnetic order is undecided, since the lowest states are too close to rank with confidence. One of them has opposed spins and no net moment, and the values are for another. DFT often gives a metal weak moments that the real one lacks, so this one's may not be real.", "No state is clearly lower than this one, of those found from 12 collinear starts. The list's distances and energies, per magnetic atom, are from rougher runs with fewer k-points, on the structure relaxed from parallel spins. With the two compared states relaxed and with the full k-points, the best other state lies 0.1 meV per magnetic atom lower. That is so slight that parallel spins are shown by convention. The list leaves out the state without moments, which lies at +9.9. The atoms that count as magnetic here are 1/3 of the Ni and all of the Ru."]}}